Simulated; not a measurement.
{"series": "Substitutional Pb at the 90° Shockley partial (double period) in diamond-cubic elements", "what_changes": "the host", "about": "These values are gathered from the members' own records, and the series may have further members that aren't given here. A pair of members is compared in the methods that have both. The methods disagree on it if two put it in opposite orders, each by more than any stated margin, and it's otherwise too close to tell if one is within that margin. Signs are counted likewise. A percentage is null where the mean size is within the margin. Agreement between methods doesn't show that they're right.", "quantities": [{"quantity": "the binding energy at the best place found, with the Fermi level at mid-gap unless a note says otherwise, in eV (positive for attraction)", "methods_and_checks": ["Plane-wave PAW DFT, on periodic arrays of dislocations 1 to 4 nm apart. r²SCAN relaxed the structures, and the other methods are single points. This kind of calculation missed its small check against measurements. In Si, r²SCAN binds neutral O 44% and neutral B 90% more strongly than measured, and neutral Au 53% more weakly, though measurements average over sites. A weaker check of sites, mostly against images of nitride alloys, passed with 9 of 10: in eight cases in GaN, AlN and diamond (four from one experiment) r²SCAN puts the solute on the observed side of the core, as its size alone would, and in GaN it picks the dislocation that gathers more Al, but not the one that gathers more Mg. Binding energies in other hosts, and the charge levels, are unchecked."], "members": [{"member": "Si", "r²SCAN": 0.62, "HSE06": 0.62, "dielectric-dependent r²SCAN hybrid": 0.63}, {"member": "Ge", "note": "Its record lists doubts.", "r²SCAN": 0.51, "HSE06": 0.49, "dielectric-dependent r²SCAN hybrid": 0.52}], "agreement": {"margin": 0.03, "all methods": {"on_each_member's_sign": {"agree": 2, "disagree": 0}, "on_each_pair's_order": {"agree": 1, "disagree": 0}}, "HSE06 against r²SCAN": {"on_each_member's_sign": {"agree": 2, "disagree": 0}, "on_each_pair's_order": {"agree": 1, "disagree": 0}, "mean_difference": -0.01, "mean_absolute_difference_as_percent_of_the_mean_size": 1.8, "mean_absolute_difference_in_changes_between_members_as_percent_of_their_mean_size": 18.2}, "dielectric-dependent r²SCAN hybrid against r²SCAN": {"on_each_member's_sign": {"agree": 2, "disagree": 0}, "on_each_pair's_order": {"agree": 1, "disagree": 0}, "mean_difference": 0.01, "mean_absolute_difference_as_percent_of_the_mean_size": 1.8, "mean_absolute_difference_in_changes_between_members_as_percent_of_their_mean_size": 0.0}}}]}